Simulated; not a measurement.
{"formula": "Ba3Mg2Cu2P4", "space_group": "P-3m1", "property": "electronic permittivity and Born charges", "method": {"name": "HSE06 perturbation theory, with the ions held, on the structure from r²SCAN", "program": "dft", "known_error": "In our tests of HSE06 on 19 crystals without moments, the electronic permittivity was typically 2% from the measured one, and at worst 35% too low."}, "notes": ["The structure's stability wasn't tested in HSE06."], "caution": "Some of these results are doubtful; see the notes after them.", "structure": {"cell": {"a": 4.276, "c": 16.753}, "sites": [["Ba", "1a", 0, 0, 0], ["Ba", "2c", 0, 0, 0.2706], ["Mg", "2d", "1/3", "2/3", 0.4442], ["Cu", "2d", "1/3", "2/3", 0.8645], ["P", "2d", "1/3", "2/3", 0.1353], ["P", "2d", "1/3", "2/3", 0.6018]], "relaxed_in": "r²SCAN", "starting_structure": "a calculated one, made by putting other elements into a structure from the Materials Project or the Crystallography Open Database and relaxing it with the learned potential PET-OMat"}, "values": {"electronic_permittivity": null, "refractive_index": null, "principal_refractive_indices": null, "birefringence": null, "reflectance_below_the_gap": null, "electronic_polarisability_Å3_per_formula_unit": null, "electronic_permittivity_tensor": null, "born_charges_e": null}, "ground_state": {"method": "r²SCAN", "program": "dft", "energy_above_hull_meV_per_atom": 8, "magnetic_order": "none"}, "notes_on_the_results": {"notes": ["Those differ slightly, which adds to the error of any difference between the runs, and can by itself fail a check.", "The numbers that follow are only as calculated, and are too unsure to count as results. The response to a field didn't converge with the k-points of our usual mesh, and no finer one was run.", "Electronic permittivity ε∞, with the ions held: 8.53 in the plane of a and b and 7.37 along c, with a mean of 8.14. Well below the gap and above the vibrations, the mean gives a refractive index of 2.853, and the birefringence is 0.205, with the lower index for a field along c.", "Born charges in e, as means over directions: Ba1 +2.78 (principal values +2.43, +2.43 and +3.47), Ba2 +2.75 (principal values +2.41, +2.41 and +3.43), Mg +1.72, Cu +0.40 (principal values −0.54, +0.88 and +0.88), P1 −3.18, P2 −3.08.", "Where the gap without exact exchange is narrow or closed, as it is here, HSE06's electronic permittivity can be far off.", "The remaining notes are on the crystal's structure and ground state.", "In r²SCAN, a gap as narrow as this crystal's is often half the real one, or less."]}, "run_times": {"this_property": ["HSE06 single point (11 atoms, 36 k-points): 14 s on 16 vCPUs (AMD EPYC).", "HSE06 DFPT permittivity and Born charges with their ground state (11 atoms, 36 k-points): 5.5 min on 32 vCPUs (AMD EPYC).", "r²SCAN DFPT permittivity and Born charges with their ground state (11 atoms, 36 k-points): 31 s on 16 vCPUs (AMD EPYC).", "r²SCAN DFPT permittivity and Born charges with their ground state (11 atoms, 144 k-points, 768-point k-mesh for the density and further k-points of its own for the field's response): 77 s on 16 vCPUs (AMD EPYC).", "Together these used 3.5 vCPU-hours."]}}